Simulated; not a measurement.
{"formula": "SnVF4", "space_group": "C2/c", "property": "magnetocrystalline anisotropy and orbital moments", "method": {"name": "r²SCAN with spin–orbit coupling, in the projected form, by second variation", "program": "dft", "known_error": "On insulators with first-row d³ or high-spin d⁵ ions in our tests, it missed the measured anisotropy by up to 0.35 meV per magnetic atom. On eight of those in the DFT code, second variation missed by up to 0.13 meV, which was half of that crystal's measured value, and gave the wrong sign for one with a tiny anisotropy. r²SCAN has no unique form for spins that can tilt. On 60 random magnets with small cells, in the DFT code but with older PAW data and coarser k-meshes, the spin–orbit part in its multicollinear form, which we trust less, differed from the projected form's by a median of 21%, and had the other sign for 6. In the projected form, second variation came within 10% of self-consistent runs for 56 of the 58 of those that had both."}, "notes": ["These values belong to the calculated collinear order, which may well not be the real one, and another order would have others.", "Spin–orbit coupling is added to the collinear state by second variation. In r²SCAN the spin moments within atomic spheres are V ±2.23 μB. This calculation leaves out the U, so its moments and gap differ from the ground state's. Without spin–orbit coupling, and on a rough k-mesh, the gap is about 0.8 eV.", "The anisotropy is for 0 K, and includes the dipolar energy. We haven't tested the orbital moments against measurements.", "The remaining notes are on the crystal's structure and ground state.", "In our tests on five chlorides and bromides, the gap in r²SCAN with a U was up to 1.5 eV too narrow. We have tested no fluoride, whose gap may be several eV too narrow.", "r²SCAN+U can choose the wrong magnetic order, or give one to a crystal that really has none."], "caution": "Some of these results are doubtful; see the notes after them.", "structure": {"cell": {"a": 7.306, "b": 11.229, "c": 5.229, "beta": 125.08}, "sites": [["Sn", "4e", 0, 0.1496, 0.25], ["V", "4e", 0, 0.5784, 0.25], ["F", "8f", 0.1511, 0.2871, 0.6437], ["F", "8f", 0.1977, 0.451, 0.2267]], "relaxed_in": "r²SCAN+U (U = 1 eV on V)", "starting_structure": "a calculated one from the Alexandria database"}, "values": {"anisotropy_constant_MJ_per_m3": 0.13, "anisotropy_energy_meV_per_magnetic_atom": 0.071, "easy_axis": "[1 0 0.51]", "hard_axis": "[0.19 0 1]", "direction_is_clear_of_the_known_error": false, "orbital_moments_μB": {"spins along [1 0 0.51]": {"V": -0.031}, "spins along b": {"V": -0.026}}}, "ground_state": {"method": "r²SCAN+U", "program": "dft", "energy_above_hull_meV_per_atom": 106, "magnetic_order": "antiferromagnetic"}, "notes_on_the_results": {"notes": ["In the calculated order, spins are opposed in all of the V–V pairs at 3.15 Å. The real crystal's pattern can be another.", "The easiest direction comes out as [1 0 0.51]. Spins along b cost 0.071 meV per magnetic atom more, and along [0.19 0 1], the hardest, 0.089. The barrier between the first two is K = 0.129 MJ/m³, to within about 0.001 from the k-points and their smearing. In our tests on insulators semilocal functionals have missed by as much as this K, so which direction is easiest is in some doubt.", "In meV per magnetic atom, the energy along b less that along [1 0 0.51] is made of +0.058 from spin–orbit coupling in second variation and +0.013 from the dipolar fields between the atoms (without a sample's shape). Half the change in each element's spin–orbit energy is Sn +0.024, V +0.036, F +0.001. That splits what two elements cause together equally between them, and would add up to the first part if second order were exact.", "Orbital moments are means over a site's atoms, projected on orthogonalised (Löwdin) atomic orbitals, in second variation, and positive where parallel to the atom's spin.", "The dipolar part is summed over the spin density of the run without spin–orbit coupling. It leaves out each atom's field on itself, taking an atom to be all the points that lie nearest to it. With touching spheres as the atoms, it would be +0.016 meV per magnetic atom, in place of +0.013.", "In its projected form, r²SCAN sees the spin density only along the direction that is being tested, so a tilt of the spins away from that direction has no exchange field.", "The finest k-mesh has 720 points, with a smearing of 0.05 eV. The directions are compared by their free energies at that smearing. The PAW data and the cutoff, of 627 eV, are the defaults of the DFT code."]}, "run_times": {"this_property": ["r²SCAN single point, 2 runs (12 atoms, spin-polarised): 27 s (60 k-points) and 38 s (90 k-points) on 4 vCPUs (Intel Xeon).", "NumPy and SciPy, dipolar sum over the spin density: 10 s on 4 vCPUs (Intel Xeon).", "r²SCAN single point with force-theorem magnetic anisotropy, continued from the converged state (12 atoms, 90 k-points, 720-point k-mesh for the non-self-consistent bands, spin-polarised): 5.0 min on 4 vCPUs (Intel Xeon).", "Together these used 25 vCPU-minutes."]}}